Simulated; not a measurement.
{"formula": "MgZnSi", "space_group": "Pnma", "property": "plasma frequency and Fermi velocity", "method": {"name": "r²SCAN", "program": "The DFT code and BoltzTraP2 26.3.1", "known_error": "In our tests on 28 metals, its plasma frequencies missed the measured ones by 13% in the median and were mostly too high, most of all in the magnets Fe and FeSn, at 1.7 and 2.6 times the measured."}, "notes": ["BoltzTraP2 interpolated the bands from 184 irreducible k-points. The sums over the Fermi surface are at 300 K, without spin–orbit coupling. The plasma frequency is Drude's, unscreened. All electrons are taken to have one mean free path λ, which isn't calculated. Correlations that make electrons heavier are left out."], "values": {"plasma_frequency_eV": 3.2, "rms_fermi_velocity_1e5_m_per_s": 5.49, "resistivity_times_mean_free_path_1e-16_ohm_m2": 28.6, "lowest_plasma_frequency_eV": 2.92, "highest_plasma_frequency_eV": 3.57, "resistivity_times_mean_free_path_along_best_axis_1e-16_ohm_m2": 24.7, "resistivity_times_mean_free_path_along_worst_axis_1e-16_ohm_m2": 34.6}, "structure": {"cell": {"a": 6.833, "b": 4.012, "c": 7.39}, "sites": [["Mg", "4c", 0.0285, 0.25, 0.1728], ["Zn", "4c", 0.1375, 0.25, 0.5609], ["Si", "4c", 0.2606, 0.25, 0.878]], "relaxed_in": "r²SCAN", "starting_structure": "a calculated one from the Alexandria database"}, "ground_state": {"method": "r²SCAN", "program": "dft", "energy_above_hull_meV_per_atom": 72, "magnetic_order": "none"}, "notes_on_the_results": {"notes": ["The plasma frequency is 3.57 eV along b, 3.06 along c and 2.92 along a, with a root mean square of 3.20. On their own k-mesh, these sums have 0.22 states per eV and atom at the Fermi level.", "The resistivity times λ is 24.7 × 10⁻¹⁶ Ω m² along b, 28.4 along c and 34.6 along a, with a harmonic mean of 28.6."]}, "run_times": {"this_property": ["r²SCAN single point with band energies, 3 runs (12 atoms, 224 k-points): from 10 s (bands at 75 k-points) to 13 s (bands at 320 k-points) on 16 vCPUs (AMD EPYC), summing to 34 s.", "BoltzTraP2, band interpolation and Boltzmann transport, 2 runs (12 atoms): 7 s (7 bands, 75 irreducible k-points) and 7 s (8 bands, 184 irreducible k-points) on 4 vCPUs (AMD EPYC).", "Together these used 10 vCPU-minutes."]}}